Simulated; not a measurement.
{"formula": "TbFe4Al8", "space_group": "I4/mmm", "property": "relaxed structure and formation energy", "method": {"name": "r²SCAN", "program": "our DFT code", "known_error": "On magnetic metals in our tests, it missed measured formation enthalpies by 0.08 eV per atom and volumes by 2% on average. Its competing phases and elements may have used one too. Put on one zero, their energies agreed within 0.13 meV per atom in nine of ten, but about one magnetic run in fifty ended in another state."}, "notes": ["A learned potential took the relaxation's first steps, and DFT finished it. No distortion of lower symmetry was looked for, except any that an order of spins or orbitals brings, so the crystal may be unstable against one.", "The hull is built from a list of measured and predicted phases of these elements, in the same method. Most of those were relaxed by a learned potential and then loosely by DFT, which in a few left the potential's cell as it was.", "The states at the Fermi level are averaged over about 0.1 eV.", "A label such as Al1 counts that element's sites, in the structure's order.", "Our list of phases has no other structure of this formula, so none was compared.", "Tb is calculated as trivalent, with its 4f electrons held in the core, so their moment and levels are left out. Its PAW file is pslibrary's, regenerated with an added f projector that was set by agreement with VASP.", "Holding 4f in the core leaves false steps in formation energy from one lanthanide to the next. The energy above the hull mostly cancels these steps. r²SCAN puts the magnetic metals Cr, Fe and Co too low in energy beside many of their compounds, so one that has been made can seem unstable, most of all where that element is among its competing phases. In our tests, the formation energies of CoSb, Co₂P, Zr₂Co, HfCo₂, FeGe, FeSi and Cr₃Si lay about 0.1 to 0.2 eV per atom above measured ones, but those of Pt's alloys with Cr or Fe (CrPt₃, FePt, FePt₃ and Fe₃Pt) lay about as far below. A frozen 4f shell overstates the lanthanides' contraction. In our r²SCAN tests against measured cells, insulators' volumes were typically 2% too large with Pr or Nd and 1 to 2% too small with Dy to Tm, against 0.5% too large with Y, La or Lu.", "r²SCAN can give a metal moments that are too large, or that the real one lacks, and can choose the wrong order."], "structure": {"cell": {"a": 8.724, "c": 4.994}, "sites": [["Tb", "2a", 0, 0, 0], ["Fe", "8f", 0.25, 0.25, 0.25], ["Al", "8i", 0.3417, 0, 0], ["Al", "8j", 0.2776, 0.5, 0]], "relaxed_in": "r²SCAN", "before_relaxation": {"source": "a calculated one from the Materials Project", "space_group": "I4/mmm", "cell": {"a": 8.714, "c": 4.989}, "sites": [["Tb", "2a", 0, 0, 0], ["Fe", "8f", 0.25, 0.25, 0.25], ["Al", "8i", 0.342, 0, 0], ["Al", "8j", 0.2776, 0.5, 0]]}}, "values": {"formation_energy_eV_per_atom": -0.381, "energy_above_hull_meV_per_atom": 0, "band_gap_eV": 0.0, "states_at_fermi_level_per_eV_per_atom": 0.48, "unenhanced_sommerfeld_coefficient_mJ_per_K2_per_mol_of_atoms": 1.13, "density_g_per_cm3": 5.23, "volume_Å3_per_atom": 14.62, "magnetic_order_without_4f_moments": "ferromagnetic", "kind_of_order_is_decided_in_this_method": true, "net_moment_without_4f_moments_μB_per_formula_unit": 7.07, "dimensions_of_bonding": 3, "is_polar": false, "nearest_neighbours_Å": {"Fe–Fe": 2.5, "Fe–Al": 2.52, "Tb–Al": 2.98}, "neighbours": {"Tb": "12 Al (4 at 2.98 and 8 at 3.16 Å) and 8 Fe at 3.33 Å", "Fe": "2 Fe at 2.50 Å, 8 Al (4 at 2.52 and 4 at 2.64 Å) and 2 Tb at 3.33 Å [icosahedron]", "Al1": "4 Fe at 2.64 Å, 9 Al (5 at 2.71 to 2.79 and 4 at 3.17 Å) and 1 Tb at 2.98 Å", "Al2": "4 Fe at 2.52 Å, 6 Al (2 at 2.71, 2 at 2.74 and 2 at 2.79 Å) and 2 Tb at 3.16 Å [distorted icosahedron]"}, "lowest_mixture_of_other_formulas": [{"formula": "TbFe3Al9", "space_group": "C2/m", "share_of_atoms": 0.5, "formation_energy_eV_per_atom": -0.348, "structure_is_by_analogy": true}, {"formula": "TbFe5Al7", "space_group": "Imm2", "share_of_atoms": 0.5, "formation_energy_eV_per_atom": -0.36, "structure_is_from": "the Materials Project"}], "energy_above_that_mixture_meV_per_atom": -27}, "notes_on_the_results": {"notes": ["The formation energy is relative to hcp Tb (taken without spin, though weak 5d moments would lower it by about 20 meV per atom), ferromagnetic bcc Fe and fcc Al.", "The relaxed crystal is itself among the listed phases, one from the Materials Project, and the Materials Project or the COD lists a sample in its space group."]}, "run_times": {"relaxation_and_ground_state": ["The learned potential PET-OMat, first guess at the structure, which DFT may not use (13 atoms): 8 s on 4 vCPUs (AMD EPYC).", "Our DFT code, r²SCAN single point, 5 runs (13 atoms): from 5 s (45 k-points, spin-polarised) to 47 s (256 k-points, spin-polarised, light settings) on 4 vCPUs, summing to 99 s.", "Our DFT code, r²SCAN single point, 7 runs (spin-polarised): from 7 s (13 atoms, 256 k-points, light settings) to 46 s (26 atoms, 250 k-points) on 16 vCPUs, summing to 2.4 min.", "Our DFT code, r²SCAN single point, 2 runs (26 atoms, 128 k-points, spin-polarised, light settings): 4 s each on one H100 GPU.", "Our DFT code, r²SCAN relaxation (13 atoms, 180 k-points, spin-polarised, 6 steps): 4 s on one H100 GPU.", "Our DFT code, r²SCAN relaxation, 3 runs (26 atoms, spin-polarised): from 25 s (90 k-points, 5 steps) to 83 s (120 k-points, 6 steps) on 16 vCPUs, summing to 2.2 min.", "Our DFT code, r²SCAN single point (13 atoms, 256 k-points, spin-polarised, light settings): 17 s on 16 vCPUs (AMD EPYC).", "Our DFT code, r²SCAN single point, 3 runs (26 atoms, 128 k-points, spin-polarised, light settings): 46 s to 1.9 min each on 4 vCPUs (Intel Xeon), summing to 3.7 min.", "Our DFT code, r²SCAN single point with band energies (13 atoms, 500 k-points, bands at 140 k-points, spin-polarised): 25 s on 16 vCPUs (AMD EPYC).", "Together these used 1.8 vCPU-hours and 12 s of an H100."]}}